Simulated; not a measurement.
{"formula": "NiAlCr4S8", "space_group": "F-43m", "property": "surface energy and band edges", "of": {"face": "(3 1 0)", "termination": "NiCrS2 (out of NiAlCr2S4), with half a plane of Cr2S4 at 0.78 Å, AlCrS2 (out of NiAlCr2S4) at 1.58 Å and Cr2S4 at 2.35 Å beneath it as cut"}, "method": {"name": "r²SCAN on a slab, with HSE06 for the band edges that are marked so", "program": "dft", "known_error": "Magnets with a gap are untested, and on ten faces of other crystals ionisation energies were on average 0.8 eV too low in r²SCAN and 0.4 eV off in HSE06, and up to 1.7 and 1.1 too low."}, "notes": ["The slab was started in the crystal's magnetic order, and no other was tried at the face.", "The band edges are the crystal's own, and leave out the face's states in the gap.", "The moments are sizes, for each element's outermost atoms, however deep those lie. Each is within a sphere whose radius is about 0.4 of its atom's shortest bond, so a change in that bond at the face changes the value by that alone.", "The cut isn't flat, but goes round some atoms.", "The cut breaks 10.5 Cr–S (2.46 Å) and 3.9 Ni–S (2.23 Å) bonds per nm², for the two new faces together.", "The slab's atoms weren't shaken in DFT, so any distortion that orders the orbitals at the face may have been missed. In our tests with a U on six faces whose ions have a choice of orbitals, shaking lowered two surface energies, by 12 and 23%.", "The slab is bare and stoichiometric. A learned potential (PET-OMat) chose its cut and starting positions, from which r²SCAN relaxed it, with its middle held. A reconstruction may have been missed.", "The remaining notes are on the crystal's structure and ground state.", "r²SCAN's large moments can open a gap in a chalcogenide or pnictide of Fe, Co or Ni that is really a metal, as FeSe is, though a real gap may also be over twice as wide.", "r²SCAN can choose the wrong magnetic order, or give one to a crystal that really has none."], "caution": "Some of these results are doubtful; see the notes after them.", "values": {"surface_energy_J_per_m2": 0.78, "ionisation_energy_eV": 5.38, "electron_affinity_eV": 4.62, "ionisation_energy_hse06_eV": 5.79, "electron_affinity_hse06_eV": 4.03, "gap_at_face_eV": 0.55, "filled_surface_states_above_valence_top_eV": 0.22, "tensile_surface_stress_averaged_over_directions_N_per_m": 0.3, "outer_atoms_move_out_from_slab_middle_A": {"S": 0.06, "Cr": -0.23, "Ni": -0.55}, "moment_within_spheres_of_topmost_atoms_μB": {"Ni": 0.8, "Cr": 2.72}, "their_moment_within_spheres_in_the_crystal_μB": {"Ni": 0.88, "Cr": 2.7}}, "structure": {"cell": {"a": 9.886}, "sites": [["Ni", "4a", 0, 0, 0], ["Al", "4c", 0.25, 0.25, 0.25], ["Cr", "16e", 0.6303, 0.6303, 0.6303], ["S", "16e", 0.3828, 0.3828, 0.3828], ["S", "16e", 0.8699, 0.8699, 0.8699]], "relaxed_in": "r²SCAN", "starting_structure": "a guess, made by putting other elements into another crystal's structure, and relaxing or resizing it with learned potentials", "slab": {"atoms": 168, "thickness_A": 18.9, "surface_cell": {"a": 9.7, "b": 15.78, "gamma": 90.0}}}, "ground_state": {"method": "r²SCAN", "program": "dft", "energy_above_hull_meV_per_atom": 0, "magnetic_order": "antiferromagnetic"}, "notes_on_the_results": {"notes": ["Relaxing forms new Ni–S bonds of 2.31 Å in place of severed ones.", "It moves Ni atoms by up to 1.5 Å, so the values are of a face that has rearranged, and may no longer end as it was cut.", "The remaining notes are on the crystal's structure and ground state.", "In its magnetic order, a distortion strains the crystal by up to 1.9% and shifts atoms by up to 0.08 Å, which is averaged out in the structure that is given."]}, "run_times": {"this_property": ["The learned potential PET-OMat, first guess at the structure, which DFT may not use (28 atoms): 7 s on 4 vCPUs (Intel Xeon).", "The learned potential PET-OMat, screening and relaxations of candidate slabs, 8 runs: from 8 s (at most 96 atoms) to 6.8 min (at most 200 atoms, 3 faces) on 16 vCPUs, summing to 21 min.", "r²SCAN single point, 30 runs (spin-polarised): from 15 s (28 atoms, 4×4×4 k-mesh) to 13 min (112 atoms, 24 k-points, cell with vacuum) on 16 vCPUs, summing to 2.1 h.", "r²SCAN single point, 2 runs (168 atoms, spin-polarised, cell with vacuum): 10 min (20 k-points) and 18 min (24 k-points) on 32 vCPUs (Intel Xeon).", "r²SCAN relaxation in a fixed cell, 10 runs (spin-polarised, cell with vacuum): from 51 s (56 atoms, 8 k-points, 6 steps) to 19 min (84 atoms, 24 k-points, 6 steps) on 16 vCPUs, summing to 89 min.", "r²SCAN relaxation in a fixed cell, 3 runs (spin-polarised, cell with vacuum, 5 steps): from 8.4 min (112 atoms, 12 k-points) to 14 min (168 atoms, 12 k-points) on 32 vCPUs (Intel Xeon), summing to 35 min.", "r²SCAN single point with band energies, 4 runs (spin-polarised): from 11 s (28 atoms, 48 k-points, bands at 1 k-point) to 17 min (168 atoms, 6 k-points, bands at 14 k-points, cell with vacuum) on 16 vCPUs, summing to 32 min.", "r²SCAN single point with band energies (28 atoms, 3×3×3 k-mesh, bands at 1 k-point, spin-polarised): 39 s on 4 vCPUs (Intel Xeon).", "r²SCAN single point with band energies (168 atoms, 24 k-points, bands at 14 k-points, spin-polarised, cell with vacuum): 25 min on 32 vCPUs (Intel Xeon).", "HSE06 single point with band energies (28 atoms, 3×3×3 k-mesh, bands at 6 k-points, spin-polarised): 57 s on 16 vCPUs (AMD EPYC).", "HSE06 single point, 3 runs (56 atoms, 6 k-points, spin-polarised, cell with vacuum): 8.5 to 16 min each on 16 vCPUs (Intel Xeon), summing to 34 min.", "HSE06 single point, 2 runs (112 atoms, spin-polarised, cell with vacuum): 24 min (4 k-points) and 32 min (6 k-points) on 32 vCPUs (Intel Xeon).", "Together these used 157 vCPU-hours.", "These runs were for 7 cuts of its faces together."]}}